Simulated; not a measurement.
{"formula": "Hf2MnFe3", "space_group": "P6_3/mmc", "property": "magnetocrystalline anisotropy and orbital moments", "method": {"name": "r²SCAN with spin–orbit coupling, in the projected form, by second variation, summed by tetrahedra, without the spins' canting", "program": "dft", "known_error": "On 20 ferromagnetic metals in our tests, given their measured structures and orders, it had the measured easy direction for 16 and the anisotropy constant within a factor of two for 10, but another order can reverse its sign. r²SCAN has no unique form for spins that can tilt. On 60 random magnets with small cells, in the DFT code but with smearing, older PAW data and coarser k-meshes, the spin–orbit part in its multicollinear form, which we trust less, differed from the projected form's by a median of 21%, and had the other sign for 6."}, "notes": ["The anisotropy field is 2K/M, the magnetic hardness is √(K/μ₀M²), and the bound on the energy product is for a coercivity as large as that field.", "With so heavy an element, second variation can be a third off a self-consistent result.", "The anisotropy is for 0 K, and includes the dipolar energy. We haven't tested the orbital moments against measurements.", "The remaining notes are on the crystal's structure and ground state.", "r²SCAN puts the magnetic metals Cr, Fe and Co too low in energy beside many of their compounds, so one that has been made can seem unstable, most of all where that element is among its competing phases.", "r²SCAN can give a metal moments that are too large, or that the real one lacks, and can choose the wrong order."], "caution": "The crystal's structure or ground state is in some doubt; see the notes after the results.", "structure": {"cell": {"a": 4.957, "c": 8.265}, "sites": [["Hf", "4f", "1/3", "2/3", 0.0635], ["Mn", "2a", 0, 0, 0], ["Fe", "6h", 0.832, 0.664, 0.25]], "relaxed_in": "r²SCAN", "starting_structure": "a calculated one from the Alexandria database"}, "values": {"anisotropy_constant_MJ_per_m3": 1.34, "anisotropy_energy_meV_per_magnetic_atom": 0.18, "easy_axis": "c", "direction_is_clear_of_the_k_point_error": true, "anisotropy_field_T": 3.5, "magnetic_hardness_parameter": 1.36, "bound_on_the_energy_product_kJ_per_m3": 181, "spin_magnetisation_T": 0.95, "orbital_moments_μB": {"spins along c": {"Hf": -0.047, "Mn": -0.012, "Fe": 0.047}, "spins along a": {"Hf": -0.051, "Mn": -0.003, "Fe": 0.051}}}, "ground_state": {"method": "r²SCAN", "program": "dft", "energy_above_hull_meV_per_atom": 34, "magnetic_order": "ferrimagnetic"}, "notes_on_the_results": {"notes": ["Spin–orbit coupling is added to the collinear state by second variation. In r²SCAN the spin moments within atomic spheres are Hf −0.65, Mn 2.79, Fe 2.38 μB. The magnetic atoms are taken to be those of Mn and Fe.", "The easy axis is c. Spins at right angles to it, along a, cost 0.183 meV per magnetic atom more, so K = 1.34 MJ/m³, to within about 0.05 from the k-points and how they are summed.", "In meV per magnetic atom, the energy along a less that along c is made of +0.171 from spin–orbit coupling in second variation with smearing, +0.002 from removing the smearing and +0.010 from the dipolar fields between the atoms (without a sample's shape). Half the change in each element's spin–orbit energy is Hf +0.047, Mn −0.014, Fe +0.134. That splits what two elements cause together equally between them, and would add up to the first part if second order were exact.", "Orbital moments are means over a site's atoms, projected on orthogonalised (Löwdin) atomic orbitals, in second variation, and positive where parallel to the atom's spin.", "The dipolar part is summed over the spin density of the run without spin–orbit coupling. It leaves out each atom's field on itself, taking an atom to be all the points that lie nearest to it.", "In its projected form, r²SCAN sees the spin density only along the direction that is being tested, so a tilt of the spins away from that direction has no exchange field. Symmetry lets the spins cant when they lie along some of these directions. The projected form leaves out the energy of that canting, which can exceed the whole anisotropy, and reverse its sign.", "The finest k-mesh has 2,560 points. The directions' energies are summed on it by tetrahedra, which have no smearing but converge more slowly with the k-mesh. The density, the spin and orbital moments and the elements' shares have a Gaussian smearing of 0.1 eV. The PAW data and the cutoff, of 561 eV, are the defaults of the DFT code.", "The remaining notes are on the crystal's structure and ground state.", "Another structure of this formula, one from Alexandria in space group R-3m, lies 20 meV per atom below the crystal."]}, "run_times": {"this_property": ["r²SCAN single point (12 atoms, 320 k-points, spin-polarised): 50 s on 4 vCPUs (Intel Xeon).", "NumPy and SciPy, dipolar sum over the spin density: 8 s on 4 vCPUs (Intel Xeon).", "r²SCAN single point with force-theorem magnetic anisotropy, continued from the converged state (12 atoms, 320 k-points, 2,560-point k-mesh for the non-self-consistent bands, spin-polarised): 6.1 min on 4 vCPUs (Intel Xeon).", "Together these used 28 vCPU-minutes."]}}